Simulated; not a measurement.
{"formula": "FeCO3", "space_group": "R-3c", "property": "the elastic constants, and the bulk, shear and Young's moduli, in a hybrid", "method": {"name": "small strains in a hybrid, starting from the crystal as relaxed in HSEsol", "program": "dft", "run_in": "HSEsol", "as_run": ["The DFT code strained the relaxed crystal in HSEsol. Its stresses aren't corrected for its coarse k-mesh, since we make no such correction for a magnetic insulator."], "by_quantity": ["bulk modulus: HSEsol, Hill's mean"], "in_general": "The crystal is strained slightly along each independent direction, in the hybrid that relaxed it and its own magnetic order. Each cell's atoms are relaxed on a coarse k-mesh, and r²SCAN's change of stress on a fine one corrects for that, except in a magnetic or correlated insulator, or where a strain nearly closes r²SCAN's gap. The moduli are Hill's means at 0 K. The DFT code relaxes the crystal and each strained cell's atoms, and gives the stresses. Our own scripts combine them and fit the constants."}, "notes": ["The DFT code strained the relaxed crystal in HSEsol. Its stresses aren't corrected for its coarse k-mesh, since we make no such correction for a magnetic insulator."], "structure": {"cell": {"a": 4.651, "c": 15.164}, "sites": [["Fe", "6b", 0, 0, 0], ["C", "6a", 0, 0, 0.25], ["O", "18e", 0.2744, 0, 0.25]], "relaxed_in": "HSEsol", "starting_structure": "a measured one from the Crystallography Open Database"}, "values": {"bulk_modulus_in_GPa": 131, "shear_modulus_in_GPa": 50, "Young's_modulus_in_GPa": 132}, "notes_on_the_results": {"notes": ["Elastic constants in GPa (atoms relaxed under strains of about 1%, x along a and y in the plane of a and b, averaged over magnetic domains): C₁₁ = 242, C₁₂ = 125, C₁₃ = 85.9, C₃₃ = 151, C₄₄ = 43.5, C₁₄ = 12.2.", "A polycrystal, by Hill's mean: bulk modulus 131 GPa, shear modulus 49.6 GPa, Young's modulus 132 GPa, Poisson's ratio 0.33."]}, "run_times": {"this_calculation": ["HSEsol relaxation in a fixed cell for the elastic constants, 9 runs (20 atoms, 36 k-points, spin-polarised): from 8.8 min (3 steps) to 69 min (8 steps) on 16 vCPUs, summing to 6.3 h."]}}